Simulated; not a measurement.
{"formula": "TbRhO3", "space_group": "Pnma", "property": "orbital make-up of the electronic states", "method": {"name": "r²SCAN, with Löwdin's projections of the states", "program": "our DFT code", "known_error": "In our tests on 61 crystals, our DFT code and VASP agreed within 0.05 eV on a centre and 1 point on a share nine times in ten, but another choice of orbitals often changes a share by 10 to 60% of itself, and typically moves a centre by 0.1 eV, or by 0.3 for an early metal's d and 0.7 for a metal's p."}, "notes": ["Our DFT code projects the states on free atoms' orbitals, made orthogonal by Löwdin's method, and our own script averages over energy, so counts and shares are approximate.", "A shell's centre is the mean energy of the middle 80% of its filled states, over all its element's atoms, and its marks are the means around their 10% and 90% points. Its count includes its share of the bonds, so a formally empty shell has one too.", "What a shell has below the lowest energy that is counted, as in the 2s bands of N, O and F, is left out, so its count can be short.", "Energies are from the valence-band top, and states are counted down to −12 eV. A shell may have gaps between its marks, so its centre is a mean and needn't be a level. Weight in a distant band can pull a mark far out, and the centre too.", "The shares of the highest filled and the lowest empty state are means over any states that are degenerate with them. Those within 0.3 eV can differ, since a flatter band nearby can outweigh that state.", "The rest of the states lies in shells that aren't named, such as most elements' outer s, or in no orbital, as between the atoms. Most metals' empty p shells aren't projected on, so their neighbours' counts and shares take in part of that weight.", "The d shell of Tb is wide enough to take in part of the neighbours' states, so its weight in the filled states can be too high.", "The remaining notes are on the crystal's structure and ground state.", "Tb is calculated as trivalent, with its 4f electrons held in the core, so their moment and levels are left out. Its PAW file is pslibrary's, regenerated with an added f projector that was set by agreement with VASP.", "Tb's filled 4f level can really lie above the anions' bands, and narrow the gap greatly.", "In our tests on compounds of Rh, Ir, Pd, Pt or Au with oxygen or a halogen, the gap in r²SCAN was typically 30 to 50% narrower than HSE06's, which may itself be too wide."], "structure": {"cell": {"a": 5.774, "b": 7.596, "c": 5.228}, "sites": [["Tb", "4c", 0.0844, 0.25, 0.4696], ["Rh", "4a", 0, 0, 0], ["O", "4c", 0.4519, 0.25, 0.6298], ["O", "8d", 0.191, 0.5599, 0.6772]], "relaxed_in": "r²SCAN", "starting_structure": "a measured one from the Crystallography Open Database"}, "values": {"filled_shells": {"Tb 5d": {"electrons_per_atom": 1.2, "centre_eV": -4.55, "lower_mark_eV": -6.4, "upper_mark_eV": -1.8}, "Rh 4d": {"electrons_per_atom": 7.3, "centre_eV": -2.72, "lower_mark_eV": -6.2, "upper_mark_eV": -0.4}, "O 2p": {"electrons_per_atom": 4.9, "centre_eV": -4.1, "lower_mark_eV": -6.3, "upper_mark_eV": -1.5}}, "shares_within_0.3_eV_of_the_valence_band_top_percent": {"Rh 4d": 61, "O 2p": 34, "Tb 5d": 2, "the rest": 2}, "shares_within_0.3_eV_of_the_conduction_band_bottom_percent": {"Rh 4d": 65, "O 2p": 24, "Tb 5d": 2, "the rest": 9}, "shares_of_the_highest_filled_state_percent": {"Rh 4d": 64, "O 2p": 31, "Tb 5d": 1, "the rest": 3}, "shares_of_the_lowest_empty_state_percent": {"Rh 4d": 67, "O 2p": 22, "Tb 5d": 2, "the rest": 9}}, "ground_state": {"method": "r²SCAN", "program": "our DFT code", "energy_above_hull_meV_per_atom": 0, "magnetic_order_without_4f_moments": "none"}, "run_times": {"this_property": ["Our DFT code, r²SCAN single point with density of states (20 atoms, 100 k-points, 880-point k-mesh for the density of states): 31 s on 16 vCPUs (AMD EPYC)."]}}